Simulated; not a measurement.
{"step": "HfNI2* + H* → HfNI* + HI*", "face": "HfN(100)", "about": "Part of a network of reactions for the thermal atomic layer deposition of HfN on itself. The slab was cut from the crystal at rev-vdW-DF2's lattice (a = 4.529 Å), and is 6.9 Å thick, with its lowest 50% of atoms held and Hf and N outermost. In rev-vdW-DF2 it had the lowest surface energy of 6 endings with the film's own formula, of 6 low-index faces that aren't polar, each in its smallest cell. In rev-vdW-DF2's tests of this slab with Cl, CO and an adatom, a finer k-mesh than the energies' moved an energy of adsorption by up to 0.02 eV (1.1%), a wider cell (where the site was the same) by 0.01 eV (0.6%), and more held layers by 0.07 eV (3.0%), where the percentages are of those energies' mean size. Its low work function can bring the program's warning of density in the vacuum, but 7.5 Å more vacuum moved the energies of NH₃, NH₂ and Br by at most 0.001 eV (0.1% of their binding). Vibrations are taken on a rigid slab, so by the reduced mass the stretch of a bond to one of its N, other than H's, can be a quarter or more too low.", "method": "Plane-wave PAW DFT in our DFT code. rev-vdW-DF2 made the structures and vibrations, from starts that learned potentials proposed, and r²SCAN+rVV10, optB88-vdW and RPBE are single points on those structures. optB88-vdW is close kin to rev-vdW-DF2, so their agreement shows little, and RPBE has no dispersion, so it binds large fragments too weakly. A star marks what is adsorbed. Each fragment is alone in its cell on a clean face, where a film that grows is crowded and rough. Energies are electronic, with no zero-point energy unless they say so. The slab is Hf40N40, with its lowest 40 atoms held, in a cell of 1.03 nm² by 22.5 Å, with a dipole correction. Its k-mesh is 2×2 shifted for structures and 3×3 for energies, which are extrapolated from a Gaussian smearing of 0.2 eV. Each energy had a search for lower electronic states. rev-vdW-DF2's also tested for a magnet, and the other methods have spin only where it found one. Wavenumbers are with the slab held still, so by the reduced mass the stretch of a bond to one of its atoms is too low, by up to about half where that atom is much the lighter. Reactants and products are each at their lowest found, and apart, from runs that aren't among those timed here. Atoms count as bonded within 1.22 times the sum of their covalent radii plus 0.1 Å, and hollows of different stacking aren't told apart.", "search": "The learned potential PET-MAD began 36 scans and 80 guesses with the bonds half made, and refined the lowest. DFT tried 1 of the lowest paths, and a lower one may exist. Moves between sites and conformers are taken to be faster than the step. One calculator jumped between all these structures, which is the likely cause of any warning on its trajectory's energy.", "known_errors": ["Against 15 barriers of small molecules on Ru, Rh, Ir and NiAl, derived from measurements (three are those of functionals that match molecular beams, one of them RPBE), the mean absolute error was 0.41 eV (46% of the mean size) in rev-vdW-DF2, 0.50 (55%) in r²SCAN+rVV10, 0.35 (39%) in optB88-vdW and 0.16 (18%) in RPBE. On average rev-vdW-DF2 put the 7 from the gas 0.56 eV (77%) too low, the 5 splittings on the surface 0.29 eV (31%) too low and the 3 recombinations 0.28 eV (22%) too high. In rev-vdW-DF2, 29 differences between them of over 0.2 eV (0.87 on average) were 58% off, and 86% had the right sign. So rev-vdW-DF2 missed our pass mark (0.2 eV and 25%, with differences under 50% off and 85% right in sign). RPBE met it. Trends between faces are barely tested. No measured case had a halogen, a precursor or a large ligand, or was on Mo or a silicide.", "In all 26 whole reactions that were checked against tabulated enthalpies (of metal halides, carbonyls and RuO₄), all four methods put the way from the gaseous precursor to the film too far uphill, by a mean 1.6 to 1.9 eV a molecule (47% to 57% of the mean size). Their spread doesn't show this error, and how it's shared among the steps is unknown.", "A random 162 steps were searched again on PET-MAD alone, about three times as hard and from another seed. In rev-vdW-DF2 its top was over 0.1 eV lower (about 14% of a typical barrier) in 24, and that much higher in 11. Only 10 of the lower ones were converged saddles that lead to the products, and those were at most 0.5 eV lower.", "As a test of the program alone, VASP made r²SCAN+rVV10 single points on the same structures for 1099 steps of smaller fragments without spin. Its barriers differed from our DFT code's by a mean 0.004 eV (0.6% of their mean size), and by at most 0.03."], "outcome": "On the lowest proposed path DFT couldn't converge this step's saddle, so the barrier is only an estimate, which may be too high or too low. The top is no stationary point: DFT relaxed it with its reacting coordinates held where PET-MAD's path was highest, and with springs on any other bond within the adsorbate that was about to part. ", "in_rev-vdW-DF2": {"apart": {"HfNI2*": "Hf to 4 Hf and 1 N; I to 1 Hf (×2); N to 1 Hf", "H*": "H to 1 Hf", "HfNI*": "Hf to 4 Hf and 1 N; I to 1 Hf; N to 1 Hf"}, "at_the_top": {"bonds_to_the_slab_Å": {"Hf1–N(s)": [2.13], "Hf1–Hf(s)": [2.99, 3.16, 3.21, 3.31], "I2–Hf(s)": [3.1], "I3–Hf(s)": [3.1], "N4–Hf(s)": [2.0], "H5–N(s)": [1.33]}, "own_bonds_Å": {"Hf1–I3": 2.88, "Hf1–N4": 1.87, "I2–H5": 1.75}, "bader_charge_e": -0.8, "bader_charges_e": {"Hf1": 1.4, "I2": -0.41, "I3": -0.62, "N4": -1.39, "H5": 0.22}, "work_function_eV": {"clean": 2.87, "with_it": 3.84}, "d_band_centre_of_the_bonded_atoms_when_clean_eV": 1.44, "moment_of_the_cell_μB": 0.5, "largest_move_of_a_slab_atom_Å": 0.32, "wavenumbers_cm-1": "137i 46i 28 41 45 69 97 127 158 183 422 544 587 752 938", "structure_Å": "Hf1 0.00 0.00 2.15; I2 4.84 -0.97 2.79; I3 -2.09 1.80 2.98; N4 -0.74 -1.72 2.14; H5 4.31 -1.66 1.27; Hf(s) -2.03 1.16 -0.05; Hf(s) -1.00 -2.01 0.18; Hf(s) 2.08 -0.91 -0.05; Hf(s) 1.11 2.16 -0.10; N(s) 0.01 0.09 0.02; Hf(s) 5.12 0.13 -0.10; N(s) 4.07 -1.98 0.00"}}, "notes": ["HI* has no energy, as it relaxed to H* + I*."], "doubts": ["Some of these results are doubtful; see the notes after them."], "notes_on_the_results": {"doubts": ["No minimum was found for HI on this face, so the barrier leaves out the products. With HI as a gas they lie 3.36 eV above the reactants in rev-vdW-DF2, and 0.32 eV above this top, so freeing it takes at least that much more."]}, "run_times": ["a search for a fragment's poses with the learned potential PET-MAD (84 atoms): 277 s on 16 vCPUs (AMD EPYC).", "a search for a step's saddles with the learned potential PET-MAD (85 atoms): 3,168 s on 16 vCPUs (AMD EPYC).", "rev-vdW-DF2 search for a saddle and its ends in our DFT code, with the learned potential PET-MAD choosing the steps (85 atoms): 1,290 s on 16 vCPUs (Intel Xeon).", "rev-vdW-DF2 relaxation of a slab in our DFT code (80 atoms): 41 s on 16 vCPUs (AMD EPYC).", "rev-vdW-DF2 single point on a slab in our DFT code, with a search for lower electronic states, 3 runs (80 to 85 atoms): 29 to 917 s each on 16 vCPUs (AMD EPYC).", "r²SCAN+rVV10 single point on a slab in our DFT code, with a search for lower electronic states, 2 runs (80 to 85 atoms): 399 to 2,773 s each on 16 vCPUs (AMD EPYC, Intel Xeon).", "optB88-vdW single point on a slab in our DFT code, with a search for lower electronic states, 2 runs (80 to 85 atoms): 164 to 936 s each on 16 vCPUs (Intel Xeon).", "RPBE single point on a slab in our DFT code, with a search for lower electronic states, 2 runs (80 to 85 atoms): 51 to 1,212 s each on 16 vCPUs (AMD EPYC, Intel Xeon).", "rev-vdW-DF2 force constants of an adsorbate by finite differences in our DFT code (85 atoms): 1,613 s on 16 vCPUs (Intel Xeon)."]}